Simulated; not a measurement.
{"formula": "Ga3AlSe4", "space_group": "P6_3mc", "property": "effective masses", "method": {"name": "r²SCAN+rVV10 without spin–orbit coupling or phonons, as the bare bands' conductivity masses, averaged over each edge's carriers at 300 K", "program": "The DFT code and BoltzTraP2 26.3.1", "known_error": "In our tests against HSE06 with spin–orbit coupling, r²SCAN's mean masses were 8% off for the electrons of 12 semiconductors and 13% off for the holes of nine, which were mostly too light."}, "notes": ["A carrier's mass is the harmonic mean over directions.", "The distance to the next band is the least at one k-point, among the states within 0.1 eV of the edge.", "The remaining notes are on the crystal's structure and ground state.", "The gap in r²SCAN+rVV10 is typically 20 to 30% too narrow, by our tests."], "values": {"electron_mass_mₑ": 0.49, "electron_masses_by_direction_mₑ": {"in the ab plane": 0.43, "along c": 0.7}, "electron_density_of_states_mass_mₑ": 1.4, "effective_density_of_conduction_states_at_300_K_per_cm3": 4.3e+19, "conduction_bottom_at": "M", "distance_to_the_next_conduction_band_eV": 0.0, "hole_mass_mₑ": 0.43, "hole_masses_by_direction_mₑ": {"in the ab plane": 1.8, "along c": 0.17}, "hole_density_of_states_mass_mₑ": 0.88, "effective_density_of_valence_states_at_300_K_per_cm3": 2.1e+19, "valence_top_at": "Γ", "distance_to_the_next_valence_band_eV": 0.31}, "structure": {"cell": {"a": 3.752, "c": 32.324}, "sites": [["Ga", "2a", 0, 0, 0], ["Ga", "2a", 0, 0, 0.0752], ["Ga", "2b", "1/3", "2/3", 0.2487], ["Al", "2b", "1/3", "2/3", 0.3257], ["Se", "2a", 0, 0, 0.2125], ["Se", "2a", 0, 0, 0.3607], ["Se", "2b", "1/3", "2/3", 0.464], ["Se", "2b", "1/3", "2/3", 0.6109]], "relaxed_in": "r²SCAN+rVV10", "starting_structure": "a calculated one, made by putting other elements into a structure from the Materials Project or the Crystallography Open Database and relaxing it with the learned potential PET-OMat"}, "ground_state": {"method": "r²SCAN+rVV10", "program": "dft", "energy_above_hull_meV_per_atom": 17, "magnetic_order": "none"}, "run_times": {"this_property": ["r²SCAN+rVV10 single point with band energies, 6 runs (16 atoms, 36 k-points): from 16 s (bands at 32 k-points) to 2.2 min (bands at 320 k-points) on 16 vCPUs (AMD EPYC), summing to 5.3 min.", "BoltzTraP2, band interpolation and Boltzmann transport (16 atoms, 8 bands, 396 irreducible k-points): 31 s on 4 vCPUs (Intel Xeon).", "Together these used 87 vCPU-minutes."]}}